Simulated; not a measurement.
{"formula": "C16H12K2O6", "space_group": "P2_1/c", "property": "point defect", "of": {"defect": "F on O's site", "site": ["O", "4e", 0.0805, 0.6559, 0.3218]}, "method": {"name": "r²SCAN+rVV10 supercell at one k-point, searched from several starting structures in PBEsol, corrected for its size, and set against HSE06's band edges", "program": "VASP 6.6.1, with our DFT code for the band edges and the permittivity, and pydefect 0.10.1 for the correction"}, "notes": ["The remaining notes are on the crystal's structure and ground state.", "The gap in r²SCAN+rVV10 is typically 20 to 30% too narrow, by our tests."], "caution": "Some of these results are doubtful; see the notes after them.", "structure": {"cell": {"a": 18.119, "b": 3.916, "c": 11.206, "beta": 108.36}, "sites": [["K", "4e", 0.0613, 0.1816, 0.1496], ["H", "4e", 0.1917, 0.7118, 0.2439], ["H", "4e", 0.2321, 0.1177, 0.6132], ["H", "4e", 0.3221, 0.5962, 0.7471], ["H", "4e", 0.362, 0.1891, 0.1178], ["H", "4e", 0.4356, 0.6427, 0.5472], ["H", "4e", 0.492, 0.2308, 0.1055], ["C", "4e", 0.1225, 0.7137, 0.9236], ["C", "4e", 0.2022, 0.5956, 0.9281], ["C", "4e", 0.2288, 0.6548, 0.8255], ["C", "4e", 0.2515, 0.0712, 0.5326], ["C", "4e", 0.3015, 0.5457, 0.8263], ["C", "4e", 0.3249, 0.1822, 0.5353], ["C", "4e", 0.3492, 0.1301, 0.4304], ["C", "4e", 0.4678, 0.068, 0.0228], ["O", "4e", 0.0805, 0.6559, 0.3218], ["O", "4e", 0.1012, 0.674, 0.0197], ["O", "4e", 0.4186, 0.2395, 0.4211]], "relaxed_in": "r²SCAN+rVV10", "starting_structure": "a measured one from the Crystallography Open Database"}, "values": {"host_band_gap_eV": 4.7, "stable_charges": [1, 0, -1], "transition_levels": [{"charges": "+1/0", "above_valence_band_eV": 2.68, "below_conduction_band_eV": 2.02}, {"charges": "0/-1", "above_valence_band_eV": 4.68, "below_conduction_band_eV": 0.03}], "formation_energy_with_fermi_level_at_valence_band_top_eV": {"+1": -0.36, "0": 2.32, "-1": 7.0}, "formation_energy_with_fermi_level_in_mid_gap_eV": 1.99, "growth_for_these_energies": {"chemical_potentials_from_elements_at_0_K_eV": {"F": -3.87, "O": -2.56}, "in_equilibrium_with": ["the phases into which the crystal would decompose, in its place", "elemental C", "solid CH₄ from the Materials Project", "solid H₂O from the Materials Project", "solid K₄(CO₃)₂·3H₂O from the Materials Project", "solid KF·2H₂O from the Materials Project"]}, "unpaired_electrons": {"+1": 0, "0": 1, "-1": 0}, "capture_of_a_carrier": {"charge_before": 0, "captures": "hole", "zero_phonon_line_eV": 2.68, "relaxation_energy_eV": 0.55, "mean_phonon_energy_meV": 121, "huang_rhys_factor": null, "classical_barrier_to_nonradiative_capture_eV": 2.09, "emission_peak_if_radiative_eV": 2.14, "emission_width_at_300_K_eV": 0.61}}, "ground_state": {"method": "r²SCAN+rVV10", "program": "our DFT code", "energy_above_hull_meV_per_atom": 178, "magnetic_order": "none"}, "notes_on_the_results": {"notes": ["Charges from +1 to −1 were calculated, in a supercell of 216 atoms whose images lie 11.2 Å apart. There, at one mean-value k-point, away from Γ, VASP relaxed twelve defect structures with PBEsol, and then, with r²SCAN+rVV10, the best at each charge that the defect held. A relaxation stops, often at its first step in the second functional, once it is predicted to gain under 4 meV more in the first or 8 meV in the second, and that gain is counted. One that runs out of steps may have up to 50 meV left. The size correction (after Kumagai and Oba) uses a static permittivity of 3.1 to 4.4 by axis. Of three sites it is on the one that is lowest at a charge of +1, by 0.03 and 3.05 eV in PBEsol. Its other charges were started only there, and on another site its levels may differ.", "Aligned by the mean electrostatic potential, HSE06's valence-band top lies 0.40 eV below r²SCAN+rVV10's, and its conduction-band bottom 0.39 eV above r²SCAN+rVV10's, whose gap is 3.91 eV with the supercell's settings. Unless it is said below, a deep level stays put while those edges move, so its depth changes by that edge's shift.", "At a charge of +1, it has 1 C at 1.40 Å, where O had 1 C at 1.26 Å. At a charge of 0, with one unpaired electron and 73% of the atoms' spin on four C and one O, it has 1 C at 1.47 Å, where O had 1 C at 1.26 Å. At a charge of −1, it has 1 C at 1.49 Å, where O had 1 C at 1.26 Å.", "By these energies the crystal can't form from H₂ and O₂ at 1000 K and 1 bar (−0.71 eV for H and −1.10 eV for O), so, of the growths that its competing phases allow, the one that needs the least of those gases is taken, whether or not it is the best. These energies put the crystal 178 meV per atom above its competing phases of other formulas, so it is taken as level with them, which narrows the chemical potentials' range or fixes them.", "At a charge of 0 the defect can capture a hole from the valence-band top, which frees 2.68 eV. The atoms then move, by 3.1 amu^½ Å in mass-weighted distance, and give 0.55 eV to phonons, so the emission peaks at 2.14 eV. Of that relaxation, 0.13 eV is the correction for the cell's size, mostly for the ions' polarisation beyond it. The motion and its forces are only those within the cell. By the forces that set off that motion, the phonons' mean energy is 121 meV, and so the Huang–Rhys factor is 4.5. That makes the band 0.61 eV wide at half its height in the cold, and 0.61 eV at 300 K. The two states' parabolas cross 2.1 eV up, which is the classical barrier to capture without light. Any error in HSE06's gap passes into these energies. Stiff modes rule the phonons' mean energy, and far softer ones the atoms' motion, so that Huang–Rhys factor can't be trusted. The hole is taken from its band's edge, though by this method it first traps itself in this crystal, by 0.71 eV, which would lower the zero-phonon line by as much. In our tests in GaN, this method's emission peaks were 0.15 to 0.9 eV too low.", "With the Fermi level less than 0.36 eV above the valence-band top its energy is below zero, so it would form until it had pushed the Fermi level back. No growth is in equilibrium with so unstable a crystal. Its own atoms' chemical potentials are on average 0.18 eV higher than those that are used, and one element's may be many times that, which would shift the formation energies, but not the levels.", "The level (0/−1) lies inside r²SCAN's own conduction band, and would leave the gap if it moved with that edge to HSE06's. The level (0/−1) lies so near the conduction-band bottom that the charge −1 may not be stable. By this method, the last electron at a charge of −1 is bound hardly more deeply, if at all, than one that traps itself in the perfect crystal, which gains perhaps 0.39 eV with its self-interaction avoided. So it may belong or pass to the host, and that charge may not be stable. Only the nearest neighbours are listed, so longer bonds may be left out. HSE06 often makes so wide a gap too narrow, by a few tenths of an eV or, in the widest, by over 2 eV, so levels may lie further from one edge or both than is given, and one just inside the true gap may be missed. The edges' error also passes into the formation energies of charged states, and of those with a shallow or localised carrier."], "on_the_method": {"known_error": "Twenty donors' levels were 0.15 eV from measured ones on average, but the seven deeper than 0.1 eV were 0.4 off and the worst 1.4; formation energies were 0.5 eV off for Schottky and Frenkel pairs, nearly all in halides, and a like calculation of neutral oxygen vacancies was 0.8 eV off."}}, "run_times": {"this_property": ["Our DFT code, r²SCAN single point, 2 runs (72 atoms): 9 s (18 k-points) and 20 s (60 k-points) on 16 vCPUs (AMD EPYC).", "Our DFT code, r²SCAN single point with band energies, 3 runs (72 atoms): from 15 s (18 k-points, bands at 11 k-points) to 22 s (18 k-points, bands at 37 k-points) on 16 vCPUs (AMD EPYC), summing to 52 s.", "Our DFT code, HSE06 single point with band energies (72 atoms, 10 k-points, bands at 1 k-point): 3.0 min on 32 vCPUs (AMD EPYC).", "Our DFT code, r²SCAN DFPT Γ-point phonons, permittivity and Born charges with their ground state (72 atoms, 18 k-points, further k-points of its own for the field's response): 4.6 min on 16 vCPUs (AMD EPYC).", "pydefect, finite-size charge corrections, 13 runs: 3 to 5 s each on 4 vCPUs (AMD EPYC), summing to 54 s.", "Its runs, timed or not, include those on the perfect crystal, and any on an element, but not those behind its hull of competing phases."]}}